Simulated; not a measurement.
{"formula": "Ca3Pd", "space_group": "Pnma", "property": "phonon-limited electrical resistivity", "method": {"name": "Harmonic phonons and their coupling to the electrons by linear response in r²SCAN, without spin–orbit coupling, and then the Boltzmann equation, whose result our own script scales to the converged plasma energy", "program": "dft", "known_error": "In our tests it gave 0.35 to 1.6 times the measured resistivities of 37 compounds, and typically 0.85 times."}, "notes": ["The mesh of phonons stands for a supercell 12 Å wide. The electrons' smearing of 0.4 eV, with which the phonons were calculated, can hide a weak charge-density wave. For the sums over the Fermi surface, the phonons and their coupling were interpolated onto a much denser mesh.", "The resistivity that is given without an axis is the inverse of the conductivity's mean over directions, the mean free path is a mean too, and the plasma energy a root mean square.", "In our tests on 20 superconductors, λ in r²SCAN was typically 1.5 times the value inferred from experiment."], "caution": "Some of these results are doubtful; see the notes after them.", "structure": {"cell": {"a": 7.716, "b": 9.801, "c": 6.662}, "sites": [["Ca", "4c", 0.0426, 0.25, 0.1456], ["Ca", "8d", 0.1698, 0.0676, 0.6654], ["Pd", "4c", 0.3775, 0.25, 0.9532]], "relaxed_in": "r²SCAN", "starting_structure": "a calculated one from the Materials Project"}, "values": {"resistivity_300K_microohm_cm": 26, "resistivity_by_axis_300K_microohm_cm": {"a": 24, "b": 35, "c": 23}, "resistivity_rise_300K_percent_per_K": 0.35, "resistivity_77K_microohm_cm": 5.4, "resistivity_of_8nm_wire_along_best_of_three_axes_300K_microohm_cm": 54, "current_weighted_mean_free_path_300K_nm": 11, "drude_lifetime_300K_fs": 26, "electronic_thermal_conductivity_by_wiedemann_franz_300K_W_per_m_K": 28, "plasma_energy_eV": 2.7, "plasma_energy_by_axis_eV": {"a": 2.8, "b": 2.4, "c": 2.9}, "root_mean_square_fermi_speed_1e6_m_per_s": 0.4, "states_of_both_spins_at_fermi_level_per_eV_per_atom": 0.54, "electron_phonon_coupling_lambda": 0.15, "transport_electron_phonon_coupling": 0.15, "phonon_energy_below_which_half_of_the_transport_coupling_lies_meV": 8.9, "phonon_energy_below_which_half_of_the_resistivity_at_77K_lies_meV": 6.6}, "ground_state": {"method": "r²SCAN", "program": "dft", "energy_above_hull_meV_per_atom": 0, "magnetic_order": "none"}, "notes_on_the_results": {"notes": ["The density of states is averaged over much less than 0.1 eV, and a mean over that range differs from it.", "In μΩ cm, the resistivity is 1207 times the transport coupling, λ_tr, over the square of the plasma energy in eV, times 0.98 for how fully 300 K excites the phonons, and times 1.08 for the rest: the current favours the states that scatter least, and the bands change within kT of the Fermi level. The rise with temperature and the value at 77 K are by Ziman's formula, which at 77 K lay 10 to 80% above the full Boltzmann equation in our tests.", "The wire is a square one along c, the best of three directions at right angles, whose walls scatter every electron diffusely. Wires in other directions may differ: in our two tests on cubic metals, they gave up to 7% more in NiAl, and about twice as much in ReO₃.", "The mean free path isn't scaled to the converged plasma energy, and its convergence with the mesh for the Fermi surface wasn't checked. With an eighth of the points on the mesh for the Fermi surface, the resistivity comes out within 1%, and the wire's differs by under 1%. The full mesh's density of states is within 3% of the converged one. The phonons' own mesh wasn't refined. At q = (0, 0.5, 0), q = (0, 0.5, 0.5), q = (0.5, 0, 0), q = (0.5, 0, 0.5), q = (0.5, 0.5, 0) and q = (0.5, 0.5, 0.5) in the reciprocal axes of the cell that is given, where a distortion would double the primitive cell, the phonons are merely interpolated, so an instability there could be missed."]}, "run_times": {"this_property": ["r²SCAN single point (16 atoms, 24 k-points): 13 s on 4 vCPUs (Intel Xeon).", "r²SCAN single point (16 atoms, 180 k-points): 22 s on 16 vCPUs (Intel Xeon).", "r²SCAN relaxation (16 atoms, 72 k-points, 2 steps): 13 s on 16 vCPUs (Intel Xeon).", "r²SCAN DFPT electron–phonon coupling with its ground state, Boltzmann resistivity and Eliashberg equations (16 atoms, 108 k-points, 4-point q-mesh, 2,048-point fine k- and q-mesh): 63 min on 60 vCPUs (AMD EPYC).", "Together these used 63 vCPU-hours."]}}